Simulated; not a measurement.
{"formula": "Rb2TeI6", "space_group": "Fm-3m", "property": "relaxed structure and ground state", "method": {"name": "AM05", "program": "VASP 6.6.1", "in_general": "The crystal is relaxed with density functional theory in VASP, a plane-wave PAW code, using AM05, a GGA functional, with spin. DFT starts from a learned potential's guess (PET-MAD or PET-OMat) where that lies near the starting structure, and from the starting structure too where the guess goes far. A few collinear magnetic orders are tried wherever a moment survives, and the relaxation keeps the starting symmetry unless such an order lowers it. All this is at 0 K, for perfectly ordered crystals, without zero-point energy, spin–orbit coupling, a Hubbard U or long-range dispersion forces. VASP gives the energies, forces and stresses, and our own optimiser moves the atoms and the cell, with the stress corrected for the finite cutoff.", "caveats": ["Spin–orbit coupling, which is left out, may narrow this gap. In our tests on 207 iodides, pooled over methods from PBE and r²SCAN to hybrids and G₀W₀, it took 0.2 eV off the gap in the median, and up to 0.5."]}, "values": {"volume_Å3_per_atom": 45.86, "density_g_per_cm3": 4.26, "formation_energy_eV_per_atom": -0.752, "band_gap_eV": 1.37, "least_direct_gap_eV": 1.72, "magnetic_order": "none"}, "structure": {"cell": {"a": 11.819}, "sites": [["Rb", "8c", 0.25, 0.25, 0.25], ["Te", "4a", 0, 0, 0], ["I", "24e", 0.2483, 0, 0]], "relaxed_in": "AM05", "starting_structure": "a calculated one from the Materials Cloud three-dimensional crystals database, as copied in the data set Massive Atomic Diversity", "before_relaxation": {"space_group": "Fm-3m", "cell": {"a": 11.494}, "sites": [["Rb", "8c", 0.25, 0.25, 0.25], ["Te", "4a", 0, 0, 0], ["I", "24e", 0.2546, 0, 0]]}}, "notes_on_the_results": {"notes": ["Relaxed Rb₂TeI₆: space group Fm-3m, 9 atoms in the primitive cell, 45.86 Å³ per atom, 4.26 g/cm³", "Neighbours: Rb has 12 I at 4.18 Å [RbI₁₂ cuboctahedron]. Te has 6 I at 2.93 Å [TeI₆ octahedron]. I has 1 Te at 2.93 Å and 4 Rb at 4.18 Å.", "Formation energy: −0.752 eV per atom, from bcc Rb (space group Im-3m), trigonal Te (space group P3_121) and solid I₂ (space group Cmce).", "Magnetism: no moments survive from a start with parallel spins.", "Band gap (AM05): 1.37 eV, indirect, from Γ to L. The least direct gap is 1.72 eV, at L. Spin–orbit coupling, which is left out, may narrow this gap. In our tests on 207 iodides, pooled over methods from PBE and r²SCAN to hybrids and G₀W₀, it took 0.2 eV off the gap in the median, and up to 0.5."]}, "run_times": {"this_calculation": ["VASP, AM05 single point (9 atoms, 16 k-points, spin-polarised, light settings): 46 s on 16 vCPUs (AMD EPYC).", "The learned potential PET-OMat, finite-difference Hessian to precondition DFT's relaxation, 2 runs (9 atoms): 9 to 12 s each on 4 vCPUs (AMD EPYC).", "VASP, AM05 relaxation, 2 runs (9 atoms): 2.0 min (16 k-points, 4 steps) and 2.3 min (4×4×4 k-mesh, 3 steps) on 16 vCPUs (AMD EPYC).", "VASP, AM05 single point with band energies (9 atoms, 3×3×3 k-mesh, bands at 35 k-points): 55 s on 16 vCPUs (AMD EPYC).", "Together these used 96 vCPU-minutes."]}}